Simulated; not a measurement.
{"formula": "Ba3Rh(CN)3", "space_group": "P6_3/m", "property": "Bader charges", "method": {"name": "r²SCAN, with Bader's analysis of the density", "program": "our DFT code", "known_error": "In our tests on over 100 crystals, our DFT code's and VASP's mean charges of an element differed by 0.01 e in the median, and by about 0.3 e at most, in perchlorates, where our DFT code's match a calculation with all the electrons."}, "notes": ["A Bader charge is not an oxidation state: in a salt it's usually smaller, and in an alloy it also counts how the atoms share the space.", "Our own script averages the atoms' charges, and gives any maximum of the density on a bond between two like atoms of a non-metal or metalloid to those atoms."], "structure": {"cell": {"a": 9.27, "c": 5.82}, "sites": [["Ba", "6h", 0.3754, 0.0686, 0.25], ["Rh", "2c", "1/3", "2/3", 0.25], ["C", "6h", 0.1456, 0.6978, 0.25], ["N", "6h", 0.0284, 0.7241, 0.25]], "relaxed_in": "r²SCAN", "starting_structure": "a calculated one from the Materials Project"}, "values": {"mean_charges_e": {"Ba": 1.46, "Rh": -0.34, "C": 0.31, "N": -1.66}, "mean_basin_volumes_Å3": {"Ba": 28.2, "Rh": 29.3, "C": 11.0, "N": 20.7}}, "ground_state": {"method": "r²SCAN", "program": "our DFT code", "energy_above_hull_meV_per_atom": 0, "magnetic_order": "none"}, "notes_on_the_results": {"notes": ["The basins leave out 3% of the cell, where the density is under 0.001 electrons per bohr³.", "The remaining notes are on the crystal's structure and ground state.", "At its size, the gap in r²SCAN is typically 20 to 40% too narrow, by our tests, and can be under half the real one."]}, "run_times": {"this_property": ["Our DFT code, r²SCAN single point with Bader charges (20 atoms, 112 k-points): 19 s on 4 vCPUs (AMD EPYC)."]}}